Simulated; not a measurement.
{"formula": "GdFeO3", "space_group": "Pnma", "property": "how the gap and the moments change with volume and pressure", "method": {"name": "a calculation under pressure, starting from the crystal as relaxed in PBEsol", "program": "our DFT code", "run_in": "PBEsol", "as_run": ["Our DFT code calculated the response to pressure, in PBEsol."], "in_general": "The crystal is held at 2% less and more volume, or 1% if its gap is narrow, with its shape and atoms relaxed, in the ground state's own method and magnetic order. The gap is that method's own, and not a hybrid's. No slope counts where the two sides differ widely, as when another band edge or spin state takes over. Our DFT code or VASP gives each cell's forces, stress, moments and levels. Our DFT code relaxes the atoms, and our own scripts do so for VASP, whose stress they correct for its cutoff. They also choose the cells and take differences."}, "notes": ["These calculations were built for searches that have targets. A number that is said to meet or count for no target, or not to be judged, is one that we don't rely on."], "caution": "Some of these results are doubtful; see the notes after them.", "values": {"gap's_slope_with_the_logarithm_of_the_volume_in_eV": null, "gap's_slope_with_pressure_in_meV_per_GPa": null, "least_direct_gap's_slope_with_the_logarithm_of_the_volume_in_eV": null, "growth_of_the_moments_for_1%_more_volume_in_%": 0.19, "bulk_modulus_under_hydrostatic_pressure_in_GPa": 180}, "structure": {"cell": {"a": 5.615, "b": 7.566, "c": 5.27}, "sites": [["Gd", "4c", 0.0696, 0.25, 0.481], ["Fe", "4a", 0, 0, 0], ["O", "4c", 0.4662, 0.25, 0.6042], ["O", "8d", 0.1965, 0.5536, 0.6949]], "relaxed_in": "PBEsol", "starting_structure": "a measured one from the Crystallography Open Database"}, "notes_on_the_results": {"notes": ["Our DFT code calculated the response to pressure, in PBEsol.", "Under pressure: with 2% less and more volume (steps of 0.02 in ln V), and the shape and atoms relaxed, in the same magnetic order, the pressure changes by +3.74 and −3.46 GPa, which is a bulk modulus of 180 GPa. Each 1% of volume changes a by 0.28%, b by 0.37% and c by 0.35%.", "The PBEsol gap changes by −71 meV when squeezed and by +59 meV when stretched. Those make no single slope. The squeezed side alone gives a dE/d ln V of 3.54 eV and the stretched side 2.96, and neither counts for a target.", "The least direct gap changes by −71 meV when squeezed and by +59 meV when stretched. Those make no single slope. The squeezed side alone gives a dE/d ln V of 3.54 eV and the stretched side 2.96, and neither counts for a target.", "The integral of the spin density's size, which is 2.17 μB per atom, changes by −0.41% when squeezed and by +0.36% when stretched, so d ln m/d ln V is 0.19."]}, "run_times": {"this_calculation": ["Our DFT code, PBEsol relaxation in a fixed cell, 9 runs (20 atoms, 180 k-points, spin-polarised): from 44 s (1 step) to 3.0 min (7 steps) on 16 vCPUs, summing to 17 min.", "Our DFT code, PBEsol single point with band energies, 3 runs (20 atoms, 180 k-points, bands at 76 k-points, spin-polarised): 53 to 65 s each on 16 vCPUs (AMD EPYC), summing to 2.9 min.", "Together these used 5.2 vCPU-hours."]}}